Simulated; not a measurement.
{"formula": "Rb2USCl5", "space_group": "I4mm", "property": "altermagnetism and spin splitting", "method": {"name": "r²SCAN+U (U = 1 eV on uranium)", "program": "dft", "known_error": "Its classing of a given order agreed with a second analysis for all 137 antiferromagnets in our tests, so it is as sure as the calculated order and structure."}, "notes": ["The values leave out spin–orbit coupling.", "The remaining notes are on the crystal's structure and ground state.", "The moments on uranium are the spins alone, without the orbital moment, which opposes the spin and is usually as large or larger. The real moments on uranium, and their order, may be quite different, or they may vanish.", "In our tests on UO₂, CeO₂ and CeF₃, the gap in r²SCAN+U was about 1 to 3 eV too narrow (against the measured gaps in Chen and Kaltsoyannis, J. Phys. Chem. C 126, 11426, 2022; Lukens et al., Chemical Science, 2023; and Itoh et al., Journal of Luminescence, 2009).", "With spin–orbit coupling a gap in r²SCAN+U is usually too narrow, so it needn't be nearer the real one than the gap without.", "r²SCAN+U can choose the wrong magnetic order, or give one to a crystal that really has none."], "values": {"is_altermagnet": false, "largest_spin_moment_within_a_sphere_μB": 1.14}, "structure": {"cell": {"a": 7.316, "c": 10.515}, "sites": [["Rb", "4b", 0, 0.5, 0], ["U", "2a", 0, 0, 0.2414], ["S", "2a", 0, 0, 0.0136], ["Cl", "2a", 0, 0, 0.4889], ["Cl", "8c", 0.2507, 0.2507, 0.252]], "relaxed_in": "r²SCAN+U (U = 1 eV on uranium)", "starting_structure": "a calculated one from the Alexandria database"}, "ground_state": {"method": "r²SCAN+U", "program": "dft", "energy_above_hull_meV_per_atom": 69, "magnetic_order": "antiferromagnetic"}, "notes_on_the_results": {"notes": ["In the calculated order, spins are parallel out to 7.32 Å, and opposed in all of the U–U pairs at 7.38 Å and in none at 10.35 Å. The real crystal's pattern can be another.", "It isn't an altermagnet, since a translation takes one spin's atoms to the other's, which makes the two spins' bands the same at every k-point. None of the orders that were searched is one.", "The remaining notes are on the crystal's structure and ground state.", "The spins lie 7.3 Å or more apart and hardly couple, so they would be paramagnetic at all but the lowest temperatures."]}}